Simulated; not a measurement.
{"formula": "Ba3Ir2NbO9", "space_group": "P6_3/mmc", "property": "relaxed structure and formation energy", "method": {"name": "r²SCAN", "program": "Our DFT code, and our DFT code for spin–orbit coupling, in r²SCAN's locally collinear form", "known_error": "On oxides and halides in our tests, it missed measured formation enthalpies by 0.07 eV per atom and volumes by 1% on average. Its competing phases and elements may have used any of our builds. Put on one zero, their energies agreed within 0.13 meV per atom in nine of ten, but about one magnetic run in fifty ended in another state."}, "notes": ["A learned potential took the relaxation's first steps, and DFT finished it. No distortion of lower symmetry was looked for, except any that an order of spins or orbitals brings, so the crystal may be unstable against one.", "The values with spin–orbit coupling rest on a further run, with no atom moved and the spins started along c. All the others leave it out. In our tests on six compounds, our DFT code and VASP differed by 0.01 eV per atom on average in the coupling's effect on the formation energy.", "The hull is built from a list of measured and predicted phases of these elements, in the same method. Most of those were relaxed by a learned potential and then loosely by DFT, which in a few left the potential's cell as it was.", "In our tests the cohesive energies of 22 transition metals missed by 0.4 eV per atom on average, and a compound carries its elements' errors in proportion.", "A label such as Ba1 counts that element's sites, in the structure's order.", "The formation energy is relative to bcc Ba, fcc Ir, bcc Nb and O₂ molecules.", "Its gap is called direct or indirect in the zone of the magnetic cell, which is twice as large as the crystal's primitive cell and folds its bands.", "r²SCAN can choose the wrong magnetic order, or give one to a crystal that really has none."], "caution": "Some of these results are doubtful; see the notes after them.", "structure": {"cell": {"a": 5.756, "c": 14.358}, "sites": [["Ba", "2b", 0, 0, 0.25], ["Ba", "4f", "1/3", "2/3", 0.0958], ["Ir", "4f", "1/3", "2/3", 0.659], ["Nb", "2a", 0, 0, 0], ["O", "6h", 0.5101, 0.0202, 0.25], ["O", "12k", 0.1638, 0.3276, 0.579]], "relaxed_in": "r²SCAN", "before_relaxation": {"source": "a guess, made by putting other elements into another crystal's structure, and relaxing or resizing it with learned potentials", "space_group": "C2/c", "cell": {"a": 5.756, "b": 9.971, "c": 14.551, "beta": 90.52}, "sites": [["Ba", "4e", 0, 0.0002, 0.25], ["Ba", "8f", 0.0022, 0.3333, 0.594], ["Ir", "8f", 0.0031, 0.3333, 0.1564], ["Nb", "4a", 0, 0, 0], ["O", "4e", 0, 0.4839, 0.25], ["O", "8f", 0.0053, 0.1633, 0.0778], ["O", "8f", 0.2258, 0.2581, 0.252], ["O", "8f", 0.2394, 0.0817, 0.9204], ["O", "8f", 0.2494, 0.4183, 0.4244]]}}, "values": {"formation_energy_eV_per_atom": -2.37, "energy_above_hull_meV_per_atom": 5, "cohesive_energy_eV_per_atom": 5.86, "band_gap_eV": 0.19, "gap_is_direct": false, "least_direct_gap_eV": 0.24, "density_g_per_cm3": 8.33, "volume_Å3_per_atom": 13.73, "magnetic_order": "antiferromagnetic", "kind_of_order_is_decided_in_this_method": true, "net_moment_μB_per_formula_unit": 0.0, "formation_energy_with_spin_orbit_eV_per_atom": -2.383, "band_gap_with_spin_orbit_eV": 0.16, "dimensions_of_bonding": 3, "is_polar": false, "nearest_neighbours_Å": {"Nb–O": 1.99, "Ir–O": 2.04, "Ba–O": 2.83}, "neighbours": {"Ba1": "12 O (6 at 2.88 and 6 at 2.95 Å) [BaO₁₂ anticuboctahedron]", "Ba2": "12 O (3 at 2.83, 6 at 2.89 and 3 at 3.03 Å) [BaO₁₂ cuboctahedron]", "Ir": "6 O at 2.04 Å [IrO₆ octahedron, angles 83 to 92°]", "Nb": "6 O at 1.99 Å [NbO₆ octahedron]", "O1": "2 Ir at 2.04 Å (80° apart) and 4 Ba (2 at 2.83 and 2 at 2.88 Å)", "O2": "1 Nb at 1.99 Å, 1 Ir at 2.04 Å (Nb–O–Ir 179°) and 4 Ba (2 at 2.89, 1 at 2.95 and 1 at 3.03 Å)"}, "shortest_distances_of_other_pairs_Å": {"Ir–Ir": 2.61, "Ba–Ir": 3.45, "Ba–Nb": 3.59, "Ba–Ba": 3.99}, "lowest_mixture_of_other_formulas": [{"formula": "Ba4Ir3NbO12", "space_group": "R-3m", "share_of_atoms": 0.849, "formation_energy_eV_per_atom": -2.249, "structure_is_by_analogy": true}, {"formula": "Ba5Nb4O15", "space_group": "P-3m1", "share_of_atoms": 0.145, "formation_energy_eV_per_atom": -3.21, "structure_is_from": "the Materials Project"}, {"formula": "Ir", "share_of_atoms": 0.006}], "energy_above_that_mixture_meV_per_atom": 5}, "notes_on_the_results": {"notes": ["The crystal's relaxation began in space group C2/c with 30 atoms in the primitive cell, and ended within 0.03 Å of the higher symmetry of space group P6_3/mmc.", "Through its 12 O, Ba1 shares faces with 6 Ba, 6 Ir and 2 Nb, and corners with 12 Ba. Through its 12 O, Ba2 shares faces with 7 Ba, 4 Ir and 3 Nb, and corners with 9 Ba and 3 Ir. Through its 6 O, Ir shares faces with 7 Ba and 1 Ir, and corners with 3 Ba and 3 Nb. Through its 6 O, Nb shares faces with 8 Ba, and corners with 6 Ir.", "No other structure of this formula was found to lie lower.", "Spin–orbit coupling changes the gap by at most a third, and on average narrows the direct gaps by under a third of the least one, so the bands are taken not to be inverted by it.", "In r²SCAN, a gap as narrow as this crystal's is often half the real one, or less.", "Spin–orbit coupling takes its largest spin moment from 0.28 to 0.15 μB.", "The two runs' gaps are 0.16 eV with the coupling and 0.20 eV without it. The gap with the coupling is given as it stands, so its difference from the ground state's own gap includes the change of PAW data.", "With spin–orbit coupling, Ir's spin density can point many ways within each atom, and r²SCAN has no unique form for that. The run with it takes the locally collinear form, which follows the spin's direction at each point. The gap and Ir's spin can depend strongly on that choice, and on the code. The projected form, which is our DFT code's default and takes only the spin along one axis, tends to give narrower gaps, and the multicollinear form wider ones. None is known to be the most accurate. We haven't tested this form's energies or densities of states against another code."]}, "run_times": {"relaxation_and_ground_state": ["The learned potential PET-MAD, first guess at the structure, which DFT may not use (30 atoms): 19 s on 4 vCPUs (Intel Xeon).", "Our DFT code, r²SCAN single point, 14 runs: from 12 s (30 atoms, 75 k-points, light settings) to 1.8 min (30 atoms, 240 k-points, spin-polarised) on 16 vCPUs (AMD EPYC), summing to 8.4 min.", "Our DFT code, r²SCAN relaxation, 7 runs: from 58 s (30 atoms, 96 k-points, 8 steps) to 2.4 min (30 atoms, 252 k-points, spin-polarised, 3 steps) on 16 vCPUs (AMD EPYC), summing to 9.5 min.", "Our DFT code, r²SCAN single point (60 atoms, 36 k-points, spin-polarised, light settings): 1.8 min on 16 vCPUs (AMD EPYC).", "Our DFT code, r²SCAN single point with band energies, 2 runs (60 atoms, 120 k-points, spin-polarised): 1.8 min (bands at 25 k-points) and 3.0 min (bands at 67 k-points) on 16 vCPUs (AMD EPYC).", "Our DFT code, r²SCAN single point with band energies (60 atoms, 16 k-points, bands at 12 k-points, spin-polarised): 49 s on 16 vCPUs (Intel Xeon).", "Our DFT code, r²SCAN+SOC single point with band energies (60 atoms, 16 k-points, bands at 12 k-points, with a search for the band edges over many further k-points): 5.2 min on 16 vCPUs (Intel Xeon).", "Together these used 8.2 vCPU-hours."]}}